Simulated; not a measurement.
{"formula": "ScNi9Ge2", "space_group": "P4/mmm", "property": "optical response and colour of a metal", "method": {"name": "r²SCAN", "program": "dft", "known_error": "In our tests on 21 metals, its reflectance near 633 nm missed the measured one by 4 percentage points in the median, but by 19 to 28 in copper, TiN and AuAl₂, and in an earlier test by 38 in VN."}, "notes": ["The spectrum is that of independent particles, without local fields or spin–orbit coupling. The free electrons' damping isn't calculated, but taken as 0.1 eV. The transitions between bands are smeared by 0.1 eV, and their lifetimes, which would smooth peaks and dips, are left out.", "A reflectance is a flat surface's at normal incidence, and the colour is that of its mirror reflection in daylight. They and ε are means over polarisations. The film is free-standing and has that mean ε, and the sunlight is AM1.5G. The sphere is far smaller than the wavelength, and a value for a range is a mean over photon energy.", "These are the figures of the magnetic order that is given, and can change much with that order. The plasma energy and colour can be far off if the moments are false.", "The lowest plasmon is taken as the first energy at which ε₁ rises through zero with an ε₂ under 2, or under 5 if that zero is sharp. The strongest peak of energy loss can lie far higher. Over 8 eV ε₁ often grazes zero, so the plasmon can be many eV wide, and another zero could have counted. Its energy hasn't been tested against measurement."], "caution": "The crystal's structure or ground state is in some doubt; see the notes after the results.", "values": {"unscreened_plasma_energy_of_free_electrons_eV": 2.67, "least_unscreened_plasma_energy_over_polarisations_eV": 2.47, "polarisation_of_plasmon_and_onset": "across c", "lowest_plasmon_eV": 16.87, "interband_onset_eV": null, "reflectance_percent": {"450 nm": 52, "550 nm": 62, "633 nm": 67, "650 nm": 68}, "permittivity_at_633_nm": {"ε1": -12, "ε2": 27}, "interband_ε2": {"0.5 eV": 45, "0.75 eV": 57, "1 eV": 51, "1.25 eV": 51, "1.5 eV": 44, "2 eV": 25, "3 eV": 12, "5 eV": 8.9}, "plasmonic_quality_−ε1/ε2_at_633_nm": 0.43, "colour_CIELAB": {"L*": 83, "a*": 0, "b*": 9, "C*": 9}, "sunlight_absorbed_by_an_opaque_piece_percent": 37, "daylight_through_a_10_nm_film_percent": 21, "width_of_hyperbolic_range_eV": 0.0, "absorption_of_a_small_sphere_in_water_um2_per_um3": {"400 to 700 nm": 16, "700 to 1350 nm": 3.0}, "mean_interband_ε2_from_800_to_2500_nm": 51}, "structure": {"cell": {"a": 3.598, "c": 10.63}, "sites": [["Sc", "1a", 0, 0, 0], ["Ni", "1c", 0.5, 0.5, 0], ["Ni", "2e", 0, 0.5, 0.5], ["Ni", "2h", 0.5, 0.5, 0.3398], ["Ni", "4i", 0, 0.5, 0.1783], ["Ge", "2g", 0, 0, 0.3367]], "relaxed_in": "r²SCAN", "starting_structure": "a calculated one from the Alexandria database"}, "ground_state": {"method": "r²SCAN", "program": "dft", "energy_above_hull_meV_per_atom": 30, "magnetic_order": "ferromagnetic", "kind_of_order_is_decided_in_this_method": false}, "notes_on_the_results": {"notes": ["The free electrons' plasma energy is 2.67 eV (2.8 across c and 2.5 along c). The plasmon is given for light polarised across c, where the crystal conducts best. That polarisation's ε₁ first rises through zero at 0.33 eV, but with an ε₂ of 55 that is too damped to count as a plasmon. The lowest zero that is sharp, or has little loss, is the plasmon at 16.87 eV.", "Up to 8 eV, the mean ε₂ of the transitions between bands has a local peak of 58 at 0.8 eV. For light polarised across c, the ε₂ of the transitions between bands is already over 1 at 0.3 eV, the lowest energy that is looked at, so no onset is given. A clear window, in which it stays under 1 just above the plasmon, is looked for only where the plasmon lies under 5 eV.", "The absorption of a small sphere of it in water has no strong, clear peak between 0.5 and 5 eV, but rises to 58 μm² per μm³ by 5 eV. The sphere's plasmon needs ε₁ near −3.5 and a small ε₂.", "From 3.45 eV to 3.89 eV, ε₁ is negative for one polarisation and positive for another, and that is the widest of several such stretches. But to count as hyperbolic it has to be larger in size than ε₂ in both, and no such range is 0.05 eV wide. Within that stretch it comes nearest at 3.68 eV, where ε is −1.7 + 11i across c and 0.99 + 11i along c.", "The remaining notes are on the crystal's structure and ground state.", "The magnetic order is undecided, since the lowest states are too close to rank with confidence. DFT often gives a metal weak moments that the real one lacks, so this one's may not be real."]}, "run_times": {"this_property": ["r²SCAN single point with independent-particle optics (12 atoms, 600 k-points, 300-point k-mesh for the optics, 199 bands, k·p interpolation between the k-points, spin-polarised): 1.9 min on 16 vCPUs (AMD EPYC)."]}}